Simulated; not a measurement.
{"formula": "NbVCo2", "space_group": "P4/mmm", "property": "magnetic moments under pressure", "method": {"name": "r²SCAN, from cells of slightly less and more volume with the shape and atoms relaxed, at 0 K", "program": "dft", "known_error": "In our tests of r²SCAN on three strongly magnetic metals, the net moment's fall with pressure was within 12% of the measured one in two of them, but three times too small in YFe₂, and in 29 crystals whose d ln m/d ln V was 1 or more, another meta-GGA found no magnetic order in half, and typically differed by a factor of two in the rest."}, "notes": ["The remaining notes are on the crystal's structure and ground state.", "r²SCAN puts the magnetic metals Cr, Fe and Co too low in energy beside many of their compounds, so one that has been made can seem unstable, most of all where that element is among its competing phases.", "r²SCAN can give a metal moments that are too large, or that the real one lacks, and can choose the wrong order."], "caution": "The crystal's structure or ground state is in some doubt; see the notes after the results.", "structure": {"cell": {"a": 2.978, "c": 6.021}, "sites": [["Nb", "1a", 0, 0, 0], ["V", "1b", 0, 0, 0.5], ["Co", "2h", 0.5, 0.5, 0.2682]], "relaxed_in": "r²SCAN", "starting_structure": "a calculated one from the Alexandria database"}, "values": {"log_moment_slope_with_log_volume": 0.62, "hydrostatic_bulk_modulus_GPa": 198}, "ground_state": {"method": "r²SCAN", "program": "dft", "energy_above_hull_meV_per_atom": 26, "magnetic_order": "ferromagnetic", "kind_of_order_is_decided_in_this_method": false}, "notes_on_the_results": {"notes": ["With 2% less and more volume (steps of 0.02 in ln V), and the shape and atoms relaxed, in the same magnetic order, the pressure changes by +4.13 and −3.80 GPa, which is a bulk modulus of 198 GPa. Each 1% of volume changes a by 0.36% and c by 0.29%.", "The integral of the spin density's size, which is 1.06 μB per atom, changes by −1.22% when squeezed and by +1.28% when stretched, so d ln m/d ln V is 0.62. The net moment changes by −0.019 and +0.016 μB per formula unit.", "The remaining notes are on the crystal's structure and ground state.", "The magnetic order is undecided, since the lowest states are too close to rank with confidence."]}, "run_times": {"this_property": ["r²SCAN relaxation in a fixed cell, 5 runs (4 atoms, 3,872 k-points, spin-polarised): from 11 s (1 step) to 25 s (3 steps) on 16 vCPUs (Intel Xeon), summing to 90 s."]}}